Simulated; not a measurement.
{"formula": "Pr2Co6Al19", "space_group": "C2/m", "property": "Bader charges", "method": {"name": "r²SCAN, with Bader's analysis of the density", "program": "our DFT code", "known_error": "In our tests on ten compounds of lanthanides with 4f in the core, our DFT code's charge on the lanthanide was 0.03 to 0.08 e higher than VASP's, and no other element's differed by more."}, "notes": ["Sites are numbered by element in the order of the structure's list, and are given only where an element's atoms differ by 0.05 e or more.", "A Bader charge is not an oxidation state: in a salt it's usually smaller, and in an alloy it also counts how the atoms share the space.", "Our own script averages the atoms' charges, and gives any maximum of the density on a bond between two like atoms of a non-metal or metalloid to those atoms.", "Electrons between the atoms, as in an electride, count as an atom's unless the density has a maximum there.", "The remaining notes are on the crystal's structure and ground state.", "Pr is calculated as trivalent, with its 4f electrons held in the core, so their moment and levels are left out. Its PAW file is pslibrary's, regenerated with an added f projector that was set by agreement with VASP."], "values": {"mean_charges_e": {"Pr": 1.17, "Co": -4.21, "Al": 1.21}, "charges_of_unlike_sites_e": {"Co1": -3.56, "Co2": -3.57, "Co3": -4.24, "Co4": -4.83, "Al1": 1.54, "Al2": 1.12, "Al3": 1.03, "Al4": 1.5, "Al5": 1.64, "Al6": 1.62, "Al7": 1.13, "Al8": 1.08, "Al9": 0.79, "Al10": 0.78, "Al11": 1.08}, "mean_basin_volumes_Å3": {"Pr": 20.5, "Co": 29.6, "Al": 10.5}}, "structure": {"cell": {"a": 17.526, "b": 12.029, "c": 8.18, "beta": 104.09}, "sites": [["Pr", "4i", 0.2202, 0, 0.227], ["Pr", "4i", 0.2213, 0, 0.7458], ["Co", "4i", 0.0607, 0, 0.4051], ["Co", "4i", 0.0609, 0, 0.9054], ["Co", "8j", 0.1154, 0.3008, 0.6695], ["Co", "8j", 0.12, 0.2998, 0.1878], ["Al", "4g", 0, 0.3296, 0], ["Al", "4i", 0.4136, 0, 0.8145], ["Al", "4i", 0.4198, 0, 0.364], ["Al", "8j", 0.0261, 0.3249, 0.3623], ["Al", "8j", 0.0516, 0.1169, 0.1549], ["Al", "8j", 0.0537, 0.1157, 0.6473], ["Al", "8j", 0.1338, 0.1767, 0.9421], ["Al", "8j", 0.1463, 0.1679, 0.4476], ["Al", "8j", 0.1584, 0.3875, 0.9479], ["Al", "8j", 0.1798, 0.3818, 0.464], ["Al", "8j", 0.2479, 0.2506, 0.7659]], "relaxed_in": "r²SCAN", "starting_structure": "a measured one from the Crystallography Open Database"}, "ground_state": {"method": "r²SCAN", "program": "our DFT code", "energy_above_hull_meV_per_atom": 0, "magnetic_order_without_4f_moments": "none"}, "run_times": {"this_property": ["Our DFT code, r²SCAN single point with Bader charges (54 atoms, 96 k-points): 1.7 min on 16 vCPUs (AMD EPYC)."]}}